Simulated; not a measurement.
{"formula": "Am5V2O12", "space_group": "C2/m", "property": "plasma frequency and Fermi velocity", "method": {"name": "r²SCAN+U (U = 1 eV on V)", "program": "The DFT code and BoltzTraP2 26.3.1", "known_error": "In our tests on 28 metals, its plasma frequencies missed the measured ones by 13% in the median and were mostly too high, most of all in the magnets Fe and FeSn, at 1.7 and 2.6 times the measured."}, "notes": ["BoltzTraP2 interpolated the bands from 1690 irreducible k-points. The sums over the Fermi surface are at 300 K, without spin–orbit coupling. The plasma frequency is Drude's, unscreened. All electrons are taken to have one mean free path λ, which isn't calculated. Correlations that make electrons heavier are left out.", "In reality an actinide's 5f bands are much changed by spin–orbit coupling and by correlation, which are left out, so these figures are only a rough guide wherever those bands reach the Fermi level.", "These figures depend on the U, and this method can leave a real Mott insulator metallic.", "These are the figures of the magnetic order that is given, and can change much with that order.", "The remaining notes are on the crystal's structure and ground state.", "Nearly all the compounds of Am from which the hull is built are copies of like elements' compounds, so a missing competing phase is likelier than usual.", "A partly filled 5f shell has several states in r²SCAN, and a calculation can end in one that is up to 0.1 eV per atom above the lowest, with another gap and another ranking of the magnetic orders. In our tests against measurement, r²SCAN bound trivalent americium too weakly, by about 0.8 eV for each Am atom, and tetravalent by 0.4. So it can make americium divalent where it really isn't.", "The ground state's moments on americium are the spins alone, without the orbital moments that spin–orbit coupling brings. In trivalent americium, the usual kind, the orbital moment cancels the spin, so americium may really have no moment.", "r²SCAN puts the filled 5f levels of americium too high and the empty ones too low, which can close a gap, and then makes its magnetic order unreliable.", "r²SCAN+U can choose the wrong magnetic order, or give one to a crystal that really has none."], "caution": "The crystal's structure or ground state is in some doubt; see the notes after the results.", "structure": {"cell": {"a": 12.408, "b": 5.866, "c": 7.476, "beta": 107.4}, "sites": [["Am", "2a", 0, 0, 0], ["Am", "4i", 0.3136, 0, 0.1479], ["Am", "4i", 0.3127, 0, 0.6652], ["V", "4h", 0, 0.2326, 0.5], ["O", "4i", 0.0004, 0, 0.6796], ["O", "4i", 0.4993, 0, 0.6799], ["O", "8j", 0.1547, 0.2504, 0.0771], ["O", "8j", 0.1582, 0.2643, 0.579]], "relaxed_in": "r²SCAN+U (U = 1 eV on V)", "starting_structure": "a guess, made by putting other elements into another crystal's structure, with its cell estimated from like compounds, by learned potentials and a fit to DFT's volumes"}, "values": {"plasma_frequency_eV": 0.58, "rms_fermi_velocity_1e5_m_per_s": 0.62, "resistivity_times_mean_free_path_1e-16_ohm_m2": 97.8, "lowest_plasma_frequency_eV": 0.4, "highest_plasma_frequency_eV": 0.75, "resistivity_times_mean_free_path_along_best_axis_1e-16_ohm_m2": 67.2, "resistivity_times_mean_free_path_along_worst_axis_1e-16_ohm_m2": 171, "spin_polarisation_of_current_percent": 100}, "ground_state": {"method": "r²SCAN+U", "program": "dft", "energy_above_hull_meV_per_atom": 13, "magnetic_order": "ferrimagnetic", "kind_of_order_is_decided_in_this_method": false}, "notes_on_the_results": {"notes": ["The plasma frequency is 0.75 eV along b, 0.55 at 4° from c and 0.40 at 4° from the normal to the bc plane, with a root mean square of 0.58.", "The resistivity times λ is 67.2 × 10⁻¹⁶ Ω m² along b, 101 along c and 171 normal to the bc plane, with a harmonic mean of 97.8.", "The mean plasma frequency is 0.58 eV for the majority spin and 0.00 eV for the minority spin, which add in squares. In these sums the two spins have 0.46 and 0.00 states per eV and atom. With one relaxation time, the current's spin polarisation is 100%, in favour of the majority spin.", "The remaining notes are on the crystal's structure and ground state.", "The magnetic order is undecided, since the lowest states are too close to rank with confidence.", "The crystal comes out as a metal with its U, which suits insulators: a U favours moments, and an order of charges or orbitals that would open a gap can be missed.", "Spin–orbit coupling takes the ground state's density of states at the Fermi level from 0.46 to 0.59 per eV per atom."]}, "run_times": {"this_property": ["r²SCAN+U single point with band energies, 12 runs (19 atoms, 384 k-points, spin-polarised): from 5.3 min (bands at 86 k-points) to 12 min (bands at 316 k-points) on 16 vCPUs (Intel Xeon), summing to 1.8 h.", "BoltzTraP2, band interpolation and Boltzmann transport, 4 runs (19 atoms, 13 bands): from 3 s (86 irreducible k-points) to 15 s (1,690 irreducible k-points) on 4 vCPUs (AMD EPYC), summing to 27 s.", "Together these used 28 vCPU-hours."]}}